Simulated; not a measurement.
{"material": "amorphous SiO₂/largely crystalline HfO₂ with an oxide layer of 75% Ta and 25% Lu", "family": "dipole layers between amorphous silica and largely crystalline hafnia", "design": {"dopant": "Lu", "codopant": "Ta", "share": 75}, "added_cations_1e14_per_cm2": {"Lu": 1.81, "Ta": 5.44}, "method": "Learned potentials made this structure. NEP89 quenched the two films, and PET-MAD relaxed them, and then, with every mass set to 25 u, melted the middle of the stack at 5000 K, held it at 3200 K for 4.5 ps, cooled it to 1400 K in 9 ps and then to 100 K, and relaxed it. r²SCAN at 500 eV (PAW, Γ point, dipole correction) then relaxed it for up to 12 steps, towards 0.12 eV/Å. Atoms tagged 0 stayed where the potentials put them, and those tagged 2 moved as one body. The undoped stacks' and crystalline oxides' values were calculated beforehand in the DFT code, with the same PAW files. A threshold shift is the vacuum step of a blank, which is the same stack with a layer of HfO₂, less this stack's.", "check_against_measurements": "This method missed its check: for six elements, differences between mean shifts were 0.32 V off, where 0.25 was allowed and predicting no change gives 0.44. That supports a large change's direction, and not its size. The other quantities are unchecked. No measured shift was compared for Lu.", "limits": "There is no silicon channel, gate metal or fixed charge, and the layer was put at the interface by hand. The potentials have no explicit long-range electrostatics. PET-MAD's energies favour large dipoles more than r²SCAN's do, so it probably exaggerates differences between layers. The slab's free faces can set its gap. The melt's height is fixed by an assumed volume for each oxide, which the added thickness mostly repeats.", "note": "This is one small glass. Its step scatters from glass to glass by 0.6 to 1.2 V, depending on the layer, so only the mean of many is a prediction. A state's shares are as the DFT code divides it among the atoms, and another division would give other shares.", "zero_of_the_shifts": "The blank only adds HfO₂ to HfO₂, which should shift nothing, yet its vacuum step lies 0.26 ± 0.05 V from that of the stack with no layer, for an unknown cause. So the zero of these shifts is unsure by about that much, and those from the blank were mostly more negative than the measured ones.", "threshold_shift_of_all_cells_V": {"mean": 0.035, "standard_error": 0.078, "cells": 127, "mean_from_the_stack_with_no_layer": 0.296}, "r2SCAN": {"vacuum_step_hafnia_less_silica_eV": -2.598, "slab_gap_eV": 3.11, "highest_filled_state_shares": {"Si": 0.03, "O": 0.93, "Hf": 0.0, "Ta": 0.01, "Lu": 0.03}, "lowest_empty_state_shares": {"Si": 0.0, "O": 0.37, "Hf": 0.18, "Ta": 0.44, "Lu": 0.0}, "threshold_shift_V": 0.971, "largest_force_left_eV_per_angstrom": 0.077, "dopants": {"Lu": {"effective_coordination_number": 5.63, "oxygen_bond_angstrom": 2.244, "share_of_its_oxygens_on_Si": 0.45, "share_of_its_oxygens_on_Hf": 0.36}, "Ta": {"effective_coordination_number": 4.64, "oxygen_bond_angstrom": 1.922, "share_of_its_oxygens_on_Si": 0.19, "share_of_its_oxygens_on_Hf": 0.63}}, "Si_O_Si_bridges": 43, "oxygens_on_one_Si": 10, "O_O_bonds": 0}, "structure_from_the_learned_potentials": {"cell_angstrom": [10.5, 10.5, 30.0], "elements": "Si Si O O Si O O Si O Si Si Si O O O O Si Si O O O O Si O O O O O Si O Si O O O O O Si O Si O Si O O O O O O O O O Si O Si Si Si Si O Si O O O O O Si Si O O O O O O Si O O O O O O Hf O O O O O Hf O O Hf O Hf O O Hf O O O Hf Hf O Hf Hf O O Hf O O O O Hf Hf O Hf Hf Hf O O O O Hf O O O O O O O Hf O Hf Hf O O Hf O O O O Hf Hf Hf O Hf O O O O O Ta O O O O O O O O Ta Lu Ta Ta O O O Ta Ta O Lu O O O", "tags": "10011110111001011101001010100101101010011100011111101000111000010011101011221221211222222111112112122221121222212121111222111111212221212121112211111111111111111111111111", "positions_angstrom": [[0.628, 6.84, 15.7], [10.06, 7.42, 6.506], [2.42, 7.739, 7.644], [3.642, 7.819, 9.84], [0.593, 6.482, 12.659], [0.668, 3.51, 9.656], [6.451, 5.264, 10.62], [6.4, 3.985, 7.052], [2.3, 0.869, 10.752], [2.04, 9.994, 11.643], [9.352, 1.546, 12.736], [7.18, 6.887, 6.199], [9.618, 8.591, 7.557], [2.927, 2.384, 12.827], [2.889, 2.609, 8.568], [1.084, 9.405, 10.376], [10.238, 3.993, 10.894], [7.496, 4.27, 9.873], [6.654, 5.325, 6.109], [9.825, 7.491, 12.764], [2.307, 5.9, 5.848], [6.117, 7.909, 5.469], [5.01, 5.049, 11.338], [0.992, 3.598, 7.042], [4.064, 4.442, 10.18], [8.722, 7.001, 5.64], [7.648, 8.574, 12.078], [6.251, 1.048, 8.616], [8.091, 9.01, 7.922], [5.039, 3.932, 12.514], [3.432, 8.661, 8.494], [9.762, 2.686, 11.676], [1.407, 10.373, 13.032], [0.709, 1.144, 8.489], [7.22, 2.745, 10.339], [4.889, 4.062, 7.621], [8.395, 7.993, 13.413], [2.571, 5.163, 8.322], [4.986, 8.916, 6.094], [3.354, 9.077, 11.977], [1.608, 0.174, 9.439], [9.241, 0.174, 11.789], [0.806, 8.001, 5.601], [0.138, 6.085, 7.266], [6.625, 2.439, 6.471], [8.342, 9.173, 14.567], [6.722, 0.253, 11.076], [0.94, 8.524, 15.93], [3.836, 8.14, 15.872], [8.963, 4.759, 10.267], [3.327, 7.554, 11.399], [2.778, 10.134, 8.487], [8.028, 9.808, 11.086], [1.266, 2.675, 8.377], [3.678, 4.028, 8.688], [6.469, 0.862, 6.991], [1.84, 7.053, 11.797], [4.559, 2.356, 12.426], [1.01, 6.318, 14.215], [7.447, 4.266, 8.251], [7.717, 10.283, 6.935], [4.834, 8.659, 7.7], [3.55, 8.438, 5.407], [6.216, 1.481, 10.188], [1.484, 5.181, 7.097], [7.299, 7.582, 7.685], [0.348, 5.038, 11.97], [8.18, 9.372, 9.515], [5.21, 1.353, 13.455], [5.354, 0.035, 6.066], [4.81, 1.906, 10.859], [2.321, 7.546, 6.029], [5.073, 7.869, 20.662], [4.066, 4.257, 17.058], [3.634, 4.344, 24.542], [6.079, 7.838, 24.59], [7.721, 0.955, 20.914], [6.399, 6.086, 22.778], [7.516, 0.838, 23.057], [7.828, 7.911, 20.892], [3.678, 6.083, 22.581], [8.017, 1.736, 13.56], [7.718, 6.119, 19.185], [8.933, 9.586, 22.581], [7.516, 4.337, 23.064], [8.887, 7.838, 24.538], [3.633, 0.839, 24.533], [2.267, 7.835, 23.059], [6.074, 0.833, 24.582], [1.279, 4.347, 19.391], [5.04, 0.803, 20.74], [7.929, 2.507, 18.757], [9.307, 9.432, 20.42], [2.836, 0.048, 15.024], [8.88, 0.84, 24.534], [2.572, 4.264, 20.959], [9.194, 6.059, 20.525], [10.181, 6.086, 24.167], [5.127, 4.383, 20.444], [2.267, 4.337, 23.064], [4.932, 9.584, 24.161], [6.398, 2.588, 22.775], [1.153, 9.586, 22.779], [3.743, 6.315, 17.031], [2.421, 2.452, 15.696], [6.078, 4.333, 24.593], [2.802, 8.137, 18.098], [8.926, 2.591, 22.581], [4.93, 6.084, 24.169], [2.264, 0.838, 23.062], [3.677, 2.594, 22.583], [6.619, 4.398, 18.927], [7.519, 7.836, 23.063], [3.978, 2.595, 20.479], [1.148, 6.085, 22.772], [0.066, 1.736, 13.88], [5.3, 9.626, 18.894], [10.229, 0.754, 20.329], [9.155, 2.567, 20.497], [8.885, 4.344, 24.539], [3.68, 9.584, 22.577], [1.147, 2.586, 22.772], [2.551, 1.078, 20.859], [2.559, 7.661, 20.906], [5.226, 6.301, 18.624], [2.643, 5.897, 19.021], [1.383, 0.966, 18.998], [7.876, 9.672, 18.964], [10.18, 9.585, 24.168], [4.05, 6.105, 20.481], [0.829, 7.834, 24.589], [0.823, 0.838, 24.591], [4.929, 2.586, 24.168], [0.037, 2.752, 18.805], [0.828, 4.334, 24.589], [8.012, 0.664, 16.559], [3.636, 7.837, 24.532], [3.817, 9.582, 20.422], [10.178, 2.587, 24.166], [6.58, 7.928, 19.168], [7.791, 4.201, 20.788], [6.474, 0.772, 19.295], [6.403, 9.585, 22.77], [8.926, 6.088, 22.581], [10.278, 8.657, 18.594], [10.342, 4.278, 20.824], [0.154, 6.032, 19.043], [1.907, 1.464, 14.078], [1.746, 6.101, 16.603], [0.147, 0.572, 17.33], [2.621, 2.73, 18.833], [10.424, 7.759, 20.886], [1.824, 9.611, 19.727], [5.418, 6.228, 15.791], [5.301, 2.438, 18.784], [4.419, 6.462, 11.894], [3.833, 2.399, 16.976], [9.142, 9.104, 16.68], [2.624, 9.357, 16.422], [7.219, 6.318, 15.965], [9.555, 6.882, 16.103], [9.562, 3.173, 16.081], [2.963, 0.462, 17.665], [9.257, 1.944, 17.247], [1.31, 7.682, 19.309], [7.254, 7.85, 17.11], [6.731, 0.693, 14.696], [5.262, 1.64, 16.179], [7.657, 6.688, 14.115], [7.25, 4.739, 17.018]]}, "structure_after_r2SCAN": {"cell_angstrom": [10.5, 10.5, 30.0], "elements": "Si Si O O Si O O Si O Si Si Si O O O O Si Si O O O O Si O O O O O Si O Si O O O O O Si O Si O Si O O O O O O O O O Si O Si Si Si Si O Si O O O O O Si Si O O O O O O Si O O O O O O Hf O O O O O Hf O O Hf O Hf O O Hf O O O Hf Hf O Hf Hf O O Hf O O O O Hf Hf O Hf Hf Hf O O O O Hf O O O O O O O Hf O Hf Hf O O Hf O O O O Hf Hf Hf O Hf O O O O O Ta O O O O O O O O Ta Lu Ta Ta O O O Ta Ta O Lu O O O", "tags": "10011110111001011101001010100101101010011100011111101000111000010011101011221221211222222111112112122221121222212121111222111111212221212121112211111111111111111111111111", "positions_angstrom": [[0.796, 6.663, 15.599], [10.06, 7.42, 6.506], [2.42, 7.739, 7.644], [3.704, 7.804, 9.817], [0.685, 6.393, 12.57], [0.679, 3.501, 9.647], [6.469, 5.24, 10.636], [6.4, 3.985, 7.052], [2.273, 0.826, 10.765], [2.017, 9.921, 11.61], [9.408, 1.503, 12.709], [7.18, 6.887, 6.199], [9.618, 8.591, 7.557], [2.983, 2.275, 12.812], [2.889, 2.609, 8.568], [1.067, 9.366, 10.336], [10.24, 3.945, 10.874], [7.502, 4.253, 9.87], [6.654, 5.325, 6.109], [9.933, 7.415, 12.684], [2.307, 5.9, 5.848], [6.117, 7.909, 5.469], [5.026, 5.022, 11.337], [0.992, 3.598, 7.042], [4.072, 4.431, 10.18], [8.722, 7.001, 5.64], [7.715, 8.505, 12.028], [6.251, 1.048, 8.616], [8.091, 9.01, 7.922], [5.039, 3.891, 12.504], [3.432, 8.661, 8.494], [9.759, 2.622, 11.62], [1.388, 10.248, 13.021], [0.709, 1.144, 8.489], [7.228, 2.73, 10.343], [4.889, 4.062, 7.621], [8.496, 7.871, 13.315], [2.571, 5.163, 8.322], [4.986, 8.916, 6.094], [3.349, 9.033, 11.957], [1.596, 0.159, 9.429], [9.282, 0.116, 11.796], [0.806, 8.001, 5.601], [0.138, 6.085, 7.266], [6.625, 2.439, 6.471], [8.465, 9.012, 14.499], [6.765, 0.235, 11.091], [1.103, 8.334, 15.854], [4.011, 7.947, 15.703], [8.969, 4.733, 10.281], [3.372, 7.517, 11.359], [2.778, 10.134, 8.487], [8.064, 9.779, 11.072], [1.266, 2.675, 8.377], [3.678, 4.028, 8.688], [6.469, 0.862, 6.991], [1.879, 6.982, 11.666], [4.611, 2.306, 12.4], [1.175, 6.214, 14.101], [7.447, 4.266, 8.251], [7.717, 10.283, 6.935], [4.834, 8.659, 7.7], [3.55, 8.438, 5.407], [6.244, 1.455, 10.184], [1.484, 5.181, 7.097], [7.299, 7.582, 7.685], [0.403, 4.937, 11.952], [8.2, 9.377, 9.505], [5.306, 1.317, 13.408], [5.354, 0.035, 6.066], [4.822, 1.857, 10.835], [2.321, 7.546, 6.029], [5.284, 7.656, 20.498], [4.28, 4.052, 16.917], [3.873, 4.108, 24.372], [6.318, 7.602, 24.42], [7.928, 0.736, 20.737], [6.638, 5.85, 22.607], [7.755, 0.602, 22.887], [8.059, 7.688, 20.728], [3.917, 5.847, 22.411], [8.104, 1.687, 13.582], [7.931, 5.892, 19.04], [9.172, 9.35, 22.41], [7.755, 4.101, 22.893], [9.126, 7.602, 24.368], [3.872, 0.603, 24.362], [2.506, 7.599, 22.889], [6.313, 0.598, 24.412], [1.494, 4.118, 19.231], [5.259, 0.563, 20.538], [8.148, 2.297, 18.597], [9.543, 9.193, 20.256], [2.931, -0.13, 14.916], [9.12, 0.604, 24.364], [2.788, 4.038, 20.793], [9.416, 5.827, 20.359], [10.42, 5.85, 23.996], [5.34, 4.163, 20.293], [2.506, 4.101, 22.894], [5.171, 9.348, 23.991], [6.637, 2.352, 22.605], [1.392, 9.351, 22.609], [3.951, 6.109, 16.873], [2.564, 2.251, 15.668], [6.317, 4.097, 24.423], [3.058, 7.925, 17.984], [9.165, 2.355, 22.411], [5.169, 5.849, 23.999], [2.503, 0.602, 22.892], [3.916, 2.358, 22.413], [6.821, 4.178, 18.757], [7.758, 7.6, 22.893], [4.209, 2.37, 20.319], [1.387, 5.85, 22.602], [0.15, 1.7, 13.816], [5.539, 9.397, 18.708], [10.442, 0.524, 20.189], [9.369, 2.34, 20.334], [9.124, 4.108, 24.369], [3.919, 9.348, 22.407], [1.386, 2.351, 22.602], [2.775, 0.854, 20.697], [2.772, 7.409, 20.742], [5.431, 6.083, 18.476], [2.86, 5.66, 18.853], [1.591, 0.733, 18.857], [8.113, 9.442, 18.791], [10.419, 9.35, 23.998], [4.266, 5.881, 20.308], [1.068, 7.598, 24.419], [1.062, 0.602, 24.421], [5.168, 2.351, 23.998], [0.256, 2.512, 18.664], [1.067, 4.098, 24.419], [8.194, 0.49, 16.444], [3.876, 7.601, 24.361], [4.048, 9.358, 20.213], [10.417, 2.351, 23.996], [6.798, 7.706, 19.015], [8.013, 3.976, 20.636], [6.706, 0.551, 19.096], [6.642, 9.349, 22.599], [9.166, 5.852, 22.411], [10.489, 8.428, 18.458], [10.563, 4.051, 20.661], [0.374, 5.807, 18.891], [1.966, 1.331, 14.025], [1.927, 5.92, 16.487], [0.35, 0.354, 17.182], [2.844, 2.508, 18.687], [10.656, 7.525, 20.741], [2.017, 9.378, 19.597], [5.626, 6.039, 15.661], [5.524, 2.237, 18.635], [4.457, 6.441, 11.901], [4.024, 2.196, 16.874], [9.314, 8.934, 16.573], [2.815, 9.156, 16.286], [7.435, 6.117, 15.825], [9.719, 6.676, 15.992], [9.787, 3.04, 15.99], [3.189, 0.227, 17.577], [9.472, 1.76, 17.095], [1.532, 7.448, 19.146], [7.442, 7.632, 16.98], [6.825, 0.509, 14.583], [5.439, 1.359, 16.112], [7.796, 6.528, 13.972], [7.442, 4.524, 16.872]]}, "run_times": ["melt and quench of 2 cells with the learned potential PET-MAD, 64 runs (170 atoms): 3,289 to 6,056 s each on 4 vCPUs (AMD EPYC, Intel Xeon).", "r²SCAN relaxation, 127 runs (170 atoms): 133 to 1,243 s each on 16 vCPUs (AMD EPYC, Intel Xeon).", "HSE06 single point, 4 runs (170 atoms): 658 to 1,104 s each on 16 vCPUs (AMD EPYC, Intel Xeon)."]}